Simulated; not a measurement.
{"formula": "Cr2Pd9Pt", "space_group": "P4/mmm", "property": "altermagnetism and spin splitting", "method": {"name": "r²SCAN", "program": "dft", "known_error": "Its classing of a given order agreed with a second analysis for all 137 antiferromagnets in our tests, so it is as sure as the calculated order and structure."}, "notes": ["The values leave out spin–orbit coupling.", "The remaining notes are on the crystal's structure and ground state.", "r²SCAN puts the magnetic metals Cr, Fe and Co too low in energy beside many of their compounds, so one that has been made can seem unstable, most of all where that element is among its competing phases.", "r²SCAN can give a metal moments that are too large, or that the real one lacks, and can choose the wrong order."], "structure": {"cell": {"a": 3.889, "c": 11.738}, "sites": [["Cr", "2g", 0, 0, 0.3336], ["Pd", "1c", 0.5, 0.5, 0], ["Pd", "2e", 0, 0.5, 0.5], ["Pd", "2h", 0.5, 0.5, 0.3356], ["Pd", "4i", 0, 0.5, 0.1708], ["Pt", "1a", 0, 0, 0]], "relaxed_in": "r²SCAN", "starting_structure": "a calculated one from the Alexandria database"}, "values": {"is_altermagnet": false, "largest_spin_moment_within_a_sphere_μB": 3.31}, "ground_state": {"method": "r²SCAN", "program": "dft", "energy_above_hull_meV_per_atom": 25, "magnetic_order": "antiferromagnetic"}, "notes_on_the_results": {"notes": ["In the calculated order, spins are opposed in all of the Cr–Cr pairs at 3.89 Å and in all at 3.91 Å. The real crystal's pattern can be another.", "It isn't an altermagnet, since a translation takes one spin's atoms to the other's, which makes the two spins' bands the same at every k-point. None of the orders that were searched is one."]}}